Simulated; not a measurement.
{"formula": "Ta4GaC2As", "space_group": "P-6m2", "property": "electric field gradients and quadrupole couplings", "method": {"name": "r²SCAN", "program": "dft", "known_error": "In our tests on 74 crystals, 83 quadrupole couplings of various elements lay typically 10% from the measured ones, and within 25% four times in five, though small ones can be far off."}, "notes": ["The gradients are for atoms at rest. Vzz is the tensor's principal value of largest size. A coupling is the size of eQVzz/h, for the isotope's tabulated quadrupole moment Q (Stone, IAEA, INDC(NDS)-0833, 2021). A site's number counts its element's sites in the structure's order.", "Spin–orbit coupling is left out, which can move the gradients at and beside Ta. In our tests it moved some heavy elements' by next to nothing, and Bi's in Bi₂Se₃ by over half."], "caution": "Some of these results are doubtful; see the notes after them.", "values": {"sites": {"Ta1": {"Vzz_1e21_V_per_m2": 1.39, "asymmetry": 0.0, "isotope": "181Ta", "quadrupole_coupling_size_MHz": 106, "highest_NQR_line_MHz": 22.8}, "Ta2": {"Vzz_1e21_V_per_m2": 3.01, "asymmetry": 0.0, "isotope": "181Ta", "quadrupole_coupling_size_MHz": 230, "highest_NQR_line_MHz": 49.4}, "Ga": {"Vzz_1e21_V_per_m2": -13.0, "asymmetry": 0.0, "isotope": "69Ga", "quadrupole_coupling_size_MHz": 53.5, "highest_NQR_line_MHz": 26.8}, "C": {"Vzz_1e21_V_per_m2": 0.11, "asymmetry": 0.0}, "As": {"Vzz_1e21_V_per_m2": -1.01, "asymmetry": 0.0, "Vzz_axis": "along c", "isotope": "75As", "quadrupole_coupling_size_MHz": 7.62, "highest_NQR_line_MHz": 3.81}}}, "structure": {"cell": {"a": 3.241, "c": 12.495}, "sites": [["Ta", "2g", 0, 0, 0.3508], ["Ta", "2h", "1/3", "2/3", 0.1656], ["Ga", "1a", 0, 0, 0], ["C", "2i", "2/3", "1/3", 0.2568], ["As", "1d", "1/3", "2/3", 0.5]], "relaxed_in": "r²SCAN", "starting_structure": "a calculated one from the Open Quantum Materials Database"}, "ground_state": {"method": "r²SCAN", "program": "dft", "energy_above_hull_meV_per_atom": 38, "magnetic_order": "none"}, "notes_on_the_results": {"notes": ["By Löwdin's projections, As's p orbital along the axis of Vzz holds 1.28 electrons, and the two across it 1.22 each on average. These counts move charge from anions to cations, so they compare only between sites with like neighbours, and to about 0.03 electron. In our tests an imbalance of under 0.2 electron followed the gradient poorly.", "At Ta1, Ta2, Ga and C, a coarser mesh of k-points may change the gradient by up to a quarter, or by 0.04 × 10²¹ V/m² where it is small."]}, "run_times": {"this_property": ["r²SCAN single point with electric field gradients (8 atoms, 4,375 k-points): 25 s on 16 vCPUs (Intel Xeon).", "r²SCAN single point with electric field gradients (8 atoms, 2,000 k-points): 32 s on 4 vCPUs (AMD EPYC).", "r²SCAN single point (8 atoms, 900 k-points): 22 s on 4 vCPUs (AMD EPYC).", "Together these used 10 vCPU-minutes."]}}